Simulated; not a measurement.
{"formula": "CaPtZn2Si", "space_group": "Imm2", "property": "electric field gradients and quadrupole couplings", "method": {"name": "r²SCAN", "program": "dft", "known_error": "These runs use's own PAW data, which differ from the ground state's."}, "notes": ["The gradients are for atoms at rest. Vzz is the tensor's principal value of largest size. A coupling is the size of eQVzz/h, for the isotope's tabulated quadrupole moment Q (Stone, IAEA, INDC(NDS)-0833, 2021). A site's number counts its element's sites in the structure's order.", "Spin–orbit coupling is left out, which can move the gradients at and beside Pt. In our tests it moved some heavy elements' by next to nothing, and Bi's in Bi₂Se₃ by over half.", "We haven't compared a gradient at Pt with measurement, so the known error doesn't cover it."], "caution": "Some of these results are doubtful; see the notes after them.", "structure": {"cell": {"a": 4.098, "b": 4.148, "c": 10.474}, "sites": [["Ca", "2a", 0, 0, 0], ["Pt", "2b", 0, 0.5, 0.239], ["Zn", "2a", 0, 0, 0.3876], ["Zn", "2b", 0, 0.5, 0.7481], ["Si", "2a", 0, 0, 0.6199]], "relaxed_in": "r²SCAN", "starting_structure": "a calculated one from the Alexandria database"}, "values": {"sites": {"Ca": {"Vzz_1e21_V_per_m2": -0.13, "asymmetry": 0.55, "isotope": "43Ca", "quadrupole_coupling_size_MHz": 0.125, "highest_NQR_line_MHz": 0.026}, "Pt": {"Vzz_1e21_V_per_m2": -4.94, "asymmetry": 0.96, "Vzz_axis": "along c"}, "Zn1": {"Vzz_1e21_V_per_m2": 3.63, "asymmetry": 0.38, "isotope": "67Zn", "quadrupole_coupling_size_MHz": 10.7, "highest_NQR_line_MHz": 3.13}, "Zn2": {"Vzz_1e21_V_per_m2": -1.3, "asymmetry": 0.59, "isotope": "67Zn", "quadrupole_coupling_size_MHz": 3.84, "highest_NQR_line_MHz": 1.09}, "Si": {"Vzz_1e21_V_per_m2": -1.19, "asymmetry": 0.45}}}, "ground_state": {"method": "r²SCAN", "program": "dft", "energy_above_hull_meV_per_atom": 89, "magnetic_order": "none"}, "notes_on_the_results": {"notes": ["By Löwdin's projections in the DFT code, Pt's d orbitals hold 9.18 electrons, and dxy + dx²−y² − (dxz + dyz)/2 − dz² is −0.01, with z along the axis of Vzz. These counts move charge from anions to cations, so they compare only between sites with like neighbours, and to about 0.03 electron. A positive imbalance makes Vzz more positive, but uneven p orbitals, which aren't counted, often outweigh it.", "The gradient at Pt is what is left of large parts that cancel.", "At Ca, Zn1, Zn2 and Si, a coarser mesh of k-points may change the gradient by up to a quarter, or by 0.04 × 10²¹ V/m² where it is small.", "Where the asymmetry is near 1, Vzz's sign and axis say little."]}, "run_times": {"this_property": ["r²SCAN single point with electric field gradients (5 atoms, 4,500 k-points): 50 s on 4 vCPUs (Intel Xeon).", "r²SCAN single point with electric field gradients on a coarser k-mesh as a check (5 atoms, 2,048 k-points): 74 s on 4 vCPUs (Intel Xeon).", "r²SCAN single point (5 atoms, 960 k-points): 32 s on 4 vCPUs (Intel Xeon).", "Together these used 10 vCPU-minutes."]}}